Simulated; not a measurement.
{"formula": "Co5Ni", "space_group": "C2/m", "property": "Bader charges", "method": {"name": "r²SCAN, with Bader's analysis of the density", "program": "our DFT code", "known_error": "In our tests on over 100 crystals, our DFT code's and VASP's mean charges of an element differed by 0.01 e in the median, and by about 0.3 e at most, in perchlorates, where our DFT code's match a calculation with all the electrons."}, "notes": ["A Bader charge is not an oxidation state: in a salt it's usually smaller, and in an alloy it also counts how the atoms share the space.", "Our own script averages the atoms' charges, and gives any maximum of the density on a bond between two like atoms of a non-metal or metalloid to those atoms.", "Electrons between the atoms, as in an electride, count as an atom's unless the density has a maximum there.", "The remaining notes are on the crystal's structure and ground state.", "r²SCAN puts the magnetic metals Cr, Fe and Co too low in energy beside many of their compounds, so one that has been made can seem unstable, most of all where that element is among its competing phases.", "r²SCAN can give a metal moments that are too large, or that the real one lacks, and can choose the wrong order."], "structure": {"cell": {"a": 7.84, "b": 3.505, "c": 4.949, "beta": 108.5}, "sites": [["Co", "2a", 0, 0, 0], ["Co", "4i", 0.3332, 0, 0.1676], ["Co", "4i", 0.3334, 0, 0.6669], ["Ni", "2c", 0, 0, 0.5]], "relaxed_in": "r²SCAN", "starting_structure": "a calculated one from the Alexandria database"}, "values": {"mean_charges_e": {"Co": 0.04, "Ni": -0.2}, "mean_basin_volumes_Å3": {"Co": 10.7, "Ni": 11.0}}, "ground_state": {"method": "r²SCAN", "program": "our DFT code", "energy_above_hull_meV_per_atom": 24, "magnetic_order": "ferromagnetic"}, "run_times": {"this_property": ["Our DFT code, r²SCAN single point with Bader charges (6 atoms, 1,600 k-points, spin-polarised): 75 s on 16 vCPUs (AMD EPYC)."]}}